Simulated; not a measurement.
{"formula": "Am(CO3)F", "space_group": "P-62m", "property": "magnetic ordering temperature, exchange couplings and magnons", "method": {"name": "r²SCAN fit to collinear orders' energies, with a classical Monte Carlo", "program": "The DFT code and UppASD 6.0.2", "known_error": "Our tests had too few crystals with such spins to give its error."}, "notes": ["These values belong to the calculated collinear order, which may well not be the real one, and another order would have others.", "The couplings are from the energies of collinear orders, with the relaxed crystal held. 14 runs were made, in cells of up to 36 atoms. The k-meshes have 40 to 96 points. The order's distortion, which is averaged out of the structure, is left out of these runs too. It lowers the calculated order, so the model can understate that order's stability and its ordering temperature.", "The Curie–Weiss temperature is much rougher than an ordering temperature, and can have the wrong sign where couplings compete.", "With the same couplings, quantum spins S would have mean-field and Curie–Weiss temperatures (S + 1)/S times as large as these classical ones.", "The remaining notes are on the crystal's structure and ground state.", "Nearly all the compounds of Am from which the hull is built are copies of like elements' compounds, so a missing competing phase is likelier than usual.", "A partly filled 5f shell has several states in r²SCAN, and a calculation can end in one that is up to 0.1 eV per atom above the lowest, with another gap and another ranking of the magnetic orders. In our tests against measurement, r²SCAN bound trivalent americium too weakly, by about 0.8 eV for each Am atom, and tetravalent by 0.4. So it can make americium divalent where it really isn't.", "The ground state's moments on americium are the spins alone, without the orbital moments that spin–orbit coupling brings. In trivalent americium, the usual kind, the orbital moment cancels the spin, so americium may really have no moment.", "r²SCAN puts the filled 5f levels of americium too high and the empty ones too low, so the real gap may be much wider than r²SCAN's, as it was by 1.5 to 2 eV in our tests of three dioxides.", "r²SCAN can choose the wrong magnetic order, or give one to a crystal that really has none."], "caution": "Some of these results are doubtful; see the notes after them.", "values": {"curie_temperature_K": null}, "structure": {"cell": {"a": 7.119, "c": 4.849}, "sites": [["Am", "3f", 0.3245, 0, 0], ["C", "3g", 0.6061, 0, 0.5], ["O", "3g", 0.4251, 0, 0.5], ["O", "6i", 0.6916, 0, 0.2682], ["F", "1a", 0, 0, 0], ["F", "2c", "1/3", "2/3", 0]], "relaxed_in": "r²SCAN", "starting_structure": "a guess, made by putting other elements into another crystal's structure, with its cell estimated from like compounds, by learned potentials and a fit to DFT's volumes"}, "ground_state": {"method": "r²SCAN", "program": "dft", "energy_above_hull_meV_per_atom": 0, "magnetic_order": "ferrimagnetic", "kind_of_order_is_decided_in_this_method": false}, "notes_on_the_results": {"notes": ["The fit is too poor for any of the figures below to be given as a value. Such a misfit comes from couplings of more than two spins, from orbitals that are filled differently in different orders, or from longer couplings than could be fitted.", "They are fitted to E = −Σ J e·e over pairs of unit vectors, so a positive J favours parallel spins. There are 7 couplings, out to 7.1 Å, which take in those of longer bonds. Of the couplings, 6 are too small to tell from none, and taken as none. The fit misses the energies by 20 meV per spin, where those energies span 97 meV per spin. The spins are Am 6.0 μB, by the orders' net moments. Spin–orbit coupling is left out, and the functional describes the f moments of Am badly, so what follows may be far from the truth.", "The chief couplings in meV, each with the first atom's number of such neighbours: Am–Am +24.1 (2 at 4.85 Å).", "All of one atom's couplings add up to: Am +48.2 meV.", "In the model this order is stable against every small turn, so no spiral, canting or other order lies lower.", "In a classical Monte Carlo (UppASD) it orders at 3.9 K, against 187 K in mean field. Its couplings of over a twentieth of the strongest join the spins only into chains. The Monte Carlo's figure then rests on what little holds the order together, and on the shape of the sample that was simulated, so it isn't given as a value. Whether and where the real crystal orders would also depend on quantum fluctuations and on the anisotropy, which is left out. The Curie–Weiss temperature is +187 K for these classical spins.", "Magnons, by UppASD's linear spin-wave theory without anisotropy: their band is 32 meV wide, and some spins twist almost freely, at least in one direction, so no stiffness is given for the long waves.", "The remaining notes are on the crystal's structure and ground state.", "The magnetic order is undecided, since the lowest states are too close to rank with confidence.", "The gap depends on the order: in r²SCAN and on the same k-points, another state, with a net moment of 6.0 μB per formula unit, has a gap that is 0.20 eV narrower.", "In its magnetic order, a distortion shifts atoms by up to 0.02 Å, which is averaged out in the structure that is given."]}, "run_times": {"this_property": ["r²SCAN single point, 2 runs (18 atoms, 96 k-points, spin-polarised): 41 s to 4.3 min each on 4 vCPUs (AMD EPYC).", "r²SCAN single point, 12 runs (36 atoms, spin-polarised): from 36 s to 11 min (both of those: 45 k-points) on 16 vCPUs (Intel Xeon), summing to 34 min.", "UppASD, classical Heisenberg Monte Carlo temperature scan with the model's ground state and spin waves (3 spins and 3 couplings per cell, supercells of some thousands of spins): 31 s on 16 vCPUs (AMD EPYC).", "Together these used 9.5 vCPU-hours."]}}